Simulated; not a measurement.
{"series": "The ions of TiOIₙ, in the gas", "what_changes": "the number of I ligands, n", "about": "These values are gathered from the members' own records, and the series may have further members that aren't given here. A pair of members is compared in the methods that have both. The methods disagree on it if two put it in opposite orders, each by more than any stated margin, and it's otherwise too close to tell if one is within that margin. Signs are counted likewise. A percentage is null where the mean size is within the margin. Agreement between methods doesn't show that they're right.", "quantities": [{"quantity": "the vertical ionisation energy, in eV", "methods_and_checks": ["Single points in PySCF, in a triple-zeta basis with diffuse functions (quadruple zeta for CCSD(T)), on ωB97X-D3(BJ) structures, with a shared spin–orbit shift and, unless the value is vertical, zero-point energy. A member may never have been made. The check that follows covers only the members that are marked as within it. On 24 measured vertical ionisation energies of transition metals' compounds (d⁰ and d¹⁰ halides and oxides, metallocenes and two carbonyls), ωB97M-V is off by a mean of 0.22 eV (2.3%), which passes the limit of 5% that was set beforehand, as do its trends."], "members": [{"member": "TiO", "ωB97M-V": 6.82, "PBE0-D3(BJ)": 7.01, "r²SCAN-D4": 7.03, "B2GP-PLYP-D3(BJ)": 6.79, "CCSD(T)": 6.83}, {"member": "TiOI", "note": "ωB97M-V is 0.53 eV from CCSD(T) for this value, so the main value is unsure. CCSD(T) is unsure, since its triples move it by 0.61 eV for this value.", "ωB97M-V": 8.65, "PBE0-D3(BJ)": 8.46, "r²SCAN-D4": 8.14, "B2GP-PLYP-D3(BJ)": 8.01, "CCSD(T)": 8.12}, {"member": "TiOI2", "ωB97M-V": 9.91, "PBE0-D3(BJ)": 9.58, "r²SCAN-D4": 9.44, "B2GP-PLYP-D3(BJ)": 9.73, "CCSD(T)": 9.83}], "agreement": {"margin": 0.05, "all methods": {"on_each_member's_sign": {"agree": 3, "disagree": 0}, "on_each_pair's_order": {"agree": 3, "disagree": 0}}, "PBE0-D3(BJ) against ωB97M-V": {"on_each_member's_sign": {"agree": 3, "disagree": 0}, "on_each_pair's_order": {"agree": 3, "disagree": 0}, "mean_difference": -0.11, "mean_absolute_difference_as_percent_of_the_mean_size": 2.8, "mean_absolute_difference_in_changes_between_members_as_percent_of_their_mean_size": 16.8}, "r²SCAN-D4 against ωB97M-V": {"on_each_member's_sign": {"agree": 3, "disagree": 0}, "on_each_pair's_order": {"agree": 3, "disagree": 0}, "mean_difference": -0.257, "mean_absolute_difference_as_percent_of_the_mean_size": 4.7, "mean_absolute_difference_in_changes_between_members_as_percent_of_their_mean_size": 23.3}, "B2GP-PLYP-D3(BJ) against ωB97M-V": {"on_each_member's_sign": {"agree": 3, "disagree": 0}, "on_each_pair's_order": {"agree": 3, "disagree": 0}, "mean_difference": -0.283, "mean_absolute_difference_as_percent_of_the_mean_size": 3.3, "mean_absolute_difference_in_changes_between_members_as_percent_of_their_mean_size": 19.7}, "CCSD(T) against ωB97M-V": {"on_each_member's_sign": {"agree": 3, "disagree": 0}, "on_each_pair's_order": {"agree": 3, "disagree": 0}, "mean_difference": -0.2, "mean_absolute_difference_as_percent_of_the_mean_size": 2.4, "mean_absolute_difference_in_changes_between_members_as_percent_of_their_mean_size": 17.5}}}, {"quantity": "the adiabatic ionisation energy, in eV", "methods_and_checks": ["Single points in PySCF, in a triple-zeta basis with diffuse functions (quadruple zeta for CCSD(T)), on ωB97X-D3(BJ) structures, with a shared spin–orbit shift and, unless the value is vertical, zero-point energy. A member may never have been made. Each ion has the lowest form that any start reached. Other isomers weren't searched for, and may lie lower. The check that follows covers only the members that are marked as within it. On 23 measured adiabatic ionisation energies of transition metals' compounds (small oxides, carbonyls, Cp compounds and three monofluorides), ωB97M-V is off by a mean of 0.22 eV (2.9%), which passes the limit of 5% that was set beforehand, as do its trends."], "members": [{"member": "TiO", "note": "It's within the check.", "ωB97M-V": 6.77, "PBE0-D3(BJ)": 6.96, "r²SCAN-D4": 7.02, "B2GP-PLYP-D3(BJ)": 6.81, "CCSD(T)": 6.85}, {"member": "TiOI", "note": "ωB97M-V is 0.40 eV from CCSD(T) for this value, so the main value is unsure.", "ωB97M-V": 8.13, "PBE0-D3(BJ)": 7.95, "r²SCAN-D4": 7.69, "B2GP-PLYP-D3(BJ)": 7.62, "CCSD(T)": 7.73}, {"member": "TiOI2", "note": "TiOI2⁺ has 1 new I–I contact at a bonding distance (3.18 Å). So this value isn't comparable with an intact ion's.", "ωB97M-V": 9.36, "PBE0-D3(BJ)": 9.23, "r²SCAN-D4": 9.23, "B2GP-PLYP-D3(BJ)": 9.26, "CCSD(T)": 9.41}], "agreement": {"margin": 0.05, "all methods": {"on_each_member's_sign": {"agree": 3, "disagree": 0}, "on_each_pair's_order": {"agree": 3, "disagree": 0}}, "PBE0-D3(BJ) against ωB97M-V": {"on_each_member's_sign": {"agree": 3, "disagree": 0}, "on_each_pair's_order": {"agree": 3, "disagree": 0}, "mean_difference": -0.04, "mean_absolute_difference_as_percent_of_the_mean_size": 2.1, "mean_absolute_difference_in_changes_between_members_as_percent_of_their_mean_size": 14.3}, "r²SCAN-D4 against ωB97M-V": {"on_each_member's_sign": {"agree": 3, "disagree": 0}, "on_each_pair's_order": {"agree": 3, "disagree": 0}, "mean_difference": -0.107, "mean_absolute_difference_as_percent_of_the_mean_size": 3.4, "mean_absolute_difference_in_changes_between_members_as_percent_of_their_mean_size": 26.6}, "B2GP-PLYP-D3(BJ) against ωB97M-V": {"on_each_member's_sign": {"agree": 3, "disagree": 0}, "on_each_pair's_order": {"agree": 3, "disagree": 0}, "mean_difference": -0.19, "mean_absolute_difference_as_percent_of_the_mean_size": 2.7, "mean_absolute_difference_in_changes_between_members_as_percent_of_their_mean_size": 21.2}, "CCSD(T) against ωB97M-V": {"on_each_member's_sign": {"agree": 3, "disagree": 0}, "on_each_pair's_order": {"agree": 3, "disagree": 0}, "mean_difference": -0.09, "mean_absolute_difference_as_percent_of_the_mean_size": 2.2, "mean_absolute_difference_in_changes_between_members_as_percent_of_their_mean_size": 18.5}}}, {"quantity": "the adiabatic electron affinity, in eV", "methods_and_checks": ["Single points in PySCF, in a triple-zeta basis with diffuse functions (quadruple zeta for CCSD(T)), on ωB97X-D3(BJ) structures, with a shared spin–orbit shift and, unless the value is vertical, zero-point energy. A member may never have been made. Each ion has the lowest form that any start reached. Other isomers weren't searched for, and may lie lower. The check that follows covers only the members that are marked as within it. On 36 measured adiabatic electron affinities of transition metals' compounds (mostly oxides and carbonyls, with only two halides), ωB97M-V is off by a mean of 0.20 eV (9.8%), which passes the limit of 12% that was set beforehand, as do its trends."], "members": [{"member": "TiO", "note": "It's within the check.", "ωB97M-V": 1.22, "PBE0-D3(BJ)": 1.04, "r²SCAN-D4": 0.93, "B2GP-PLYP-D3(BJ)": 1.1, "CCSD(T)": 1.32}, {"member": "TiOI", "ωB97M-V": 1.53, "PBE0-D3(BJ)": 1.64, "r²SCAN-D4": 1.72, "B2GP-PLYP-D3(BJ)": 1.53, "CCSD(T)": 1.63}, {"member": "TiOI2", "ωB97M-V": 3.03, "PBE0-D3(BJ)": 2.84, "r²SCAN-D4": 2.71, "B2GP-PLYP-D3(BJ)": 2.56, "CCSD(T)": 2.71}], "agreement": {"margin": 0.05, "all methods": {"on_each_member's_sign": {"agree": 3, "disagree": 0}, "on_each_pair's_order": {"agree": 3, "disagree": 0}}, "PBE0-D3(BJ) against ωB97M-V": {"on_each_member's_sign": {"agree": 3, "disagree": 0}, "on_each_pair's_order": {"agree": 3, "disagree": 0}, "mean_difference": -0.0867, "mean_absolute_difference_as_percent_of_the_mean_size": 8.3, "mean_absolute_difference_in_changes_between_members_as_percent_of_their_mean_size": 16.6}, "r²SCAN-D4 against ωB97M-V": {"on_each_member's_sign": {"agree": 3, "disagree": 0}, "on_each_pair's_order": {"agree": 3, "disagree": 0}, "mean_difference": -0.14, "mean_absolute_difference_as_percent_of_the_mean_size": 13.8, "mean_absolute_difference_in_changes_between_members_as_percent_of_their_mean_size": 28.2}, "B2GP-PLYP-D3(BJ) against ωB97M-V": {"on_each_member's_sign": {"agree": 3, "disagree": 0}, "on_each_pair's_order": {"agree": 3, "disagree": 0}, "mean_difference": -0.197, "mean_absolute_difference_as_percent_of_the_mean_size": 10.2, "mean_absolute_difference_in_changes_between_members_as_percent_of_their_mean_size": 26.0}, "CCSD(T) against ωB97M-V": {"on_each_member's_sign": {"agree": 3, "disagree": 0}, "on_each_pair's_order": {"agree": 3, "disagree": 0}, "mean_difference": -0.04, "mean_absolute_difference_as_percent_of_the_mean_size": 9.0, "mean_absolute_difference_in_changes_between_members_as_percent_of_their_mean_size": 23.2}}}, {"quantity": "the peak of the total cross section for ionisation by electrons, in Å²", "methods_and_checks": ["The binary-encounter-Bethe (BEB) model, on PySCF's Hartree–Fock orbitals with its threshold moved to DFT's ionisation energy, or on G₀W₀'s levels from ωB97X-D3(BJ). Both have core potentials beyond Ne. On 1 measured peak cross section of a transition metal's compound, BEB on Hartree–Fock's levels is off by 0.30 Å² (2.0%), but that is too few to judge."], "members": [{"member": "TiO", "BEB on Hartree–Fock's levels": 5.77, "BEB on G₀W₀'s levels": 6.36}, {"member": "TiOI", "BEB on Hartree–Fock's levels": 10.4, "BEB on G₀W₀'s levels": 11.2}, {"member": "TiOI2", "BEB on Hartree–Fock's levels": 14.1, "BEB on G₀W₀'s levels": 15.6}], "agreement": {"BEB on G₀W₀'s levels against BEB on Hartree–Fock's levels": {"on_each_member's_sign": {"agree": 3, "disagree": 0}, "on_each_pair's_order": {"agree": 3, "disagree": 0}, "mean_difference": 0.963, "mean_absolute_difference_as_percent_of_the_mean_size": 9.5, "mean_absolute_difference_in_changes_between_members_as_percent_of_their_mean_size": 10.9}}}, {"quantity": "the mean static electronic polarisability, in Å³", "methods_and_checks": ["ωB97M-V without its VV10 term, in PySCF, with all electrons in x2c-TZVPPall and diffuse functions. The polarisability is the electronic part alone, from the dipole in small static fields. The check that follows covers only the members that are marked as within it. On 16 measured polarisabilities (of hydrides, halides, three metallocenes and OsO4), ωB97M-V is off by a mean of 0.31 Å³ (3.6%), which passes the limit of 6% that was set beforehand, as do its trends."], "members": [{"member": "TiO", "ωB97M-V": 13.7}, {"member": "TiOI", "note": "It has no value, since the dipole didn't change linearly with the field."}, {"member": "TiOI2", "ωB97M-V": 16.1}]}]}